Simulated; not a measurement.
{"formula": "HfHCl3", "space_group": "Ima2", "property": "spontaneous polarisation and its reversal", "method": {"name": "r²SCAN+rVV10, by the Berry phase along a path from a relaxed non-polar structure, at 0 K", "program": "The DFT code, with our own scripts for that structure, the path, the branch and the barrier", "known_error": "In our tests on 22 ferroelectric phases, the polarisation at 0 K was typically 28% from the one measured at finite temperature and usually too high, by half or more in all five with barriers under 5 meV per atom. At worst it was 6.6 times the measured one in SrBi₂Ta₂O₉ and 3.5 times in Sn₂P₂S₆, or 1.9 and 2.3 times other published values, which we took up only after seeing those misses. No measurement tests the barrier or the field."}, "notes": ["The polarisation is the change from the reference, a non-polar structure halfway to the reversed crystal, on the one branch that the Berry phase follows over 7 points of a path from there to the crystal, which are interpolated and not relaxed. It is the charge that this route carries, and one that moves other atoms, or turns whole molecules, can give another size or the opposite sign.", "The reference was relaxed with its symmetry held, and is given with its own axes, origin and order of sites.", "The ideal field comes from the path's steepest slope of the energy against the polarisation, with the whole crystal turning over at once. Real crystals switch at far lower fields, by moving the walls between domains, if they don't break down first.", "The values leave out spin–orbit coupling.", "The remaining notes are on the crystal's structure and ground state.", "The gap of a halide in r²SCAN+rVV10 is typically 25 to 35% too narrow, by our tests."], "caution": "Some of these results are doubtful; see the notes after them.", "values": {"spontaneous_polarisation_μC_per_cm2": 19.0, "switching_barrier_upper_bound_meV_per_atom": 158, "polar_well_depth_upper_bound_meV_per_atom": 51.4, "ideal_switching_field_upper_bound_MV_per_cm": 158, "its_components_along_the_axes_μC_per_cm2": {"c": -19.0}, "quanta_between_branches_μC_per_cm2": {"c": 33.0}, "shifts_along_the_polarisation_Å": {"Hf": 0.58, "H": 0.29, "Cl1": -0.48, "Cl2": 0.24}, "reference_band_gap_eV": 3.75, "reference_energy_above_the_crystal_meV_per_atom": 51.4, "reference_structure": {"space_group": "Imma", "cell": {"a": 7.605, "b": 7.673, "c": 10.304}, "sites": [["Hf", "4e", 0, 0.25, 0.2236], ["H", "4c", 0.25, 0.25, 0.25], ["Cl", "4e", 0, 0.25, 0.0004], ["Cl", "8h", 0, 0.0177, 0.673]]}}, "structure": {"cell": {"a": 7.819, "b": 12.402, "c": 6.624}, "sites": [["Hf", "4b", 0.25, 0.2084, 0], ["H", "4b", 0.25, 0.1867, 0.2938], ["Cl", "4b", 0.25, 0.1107, 0.659], ["Cl", "8c", 0.0256, 0.6431, 0.5513]], "relaxed_in": "r²SCAN+rVV10", "starting_structure": "a calculated one from the Alexandria database"}, "ground_state": {"method": "r²SCAN+rVV10", "program": "dft", "energy_above_hull_meV_per_atom": 130, "magnetic_order": "none"}, "notes_on_the_results": {"notes": ["The shifts of the crystal's sites run from the reference to the crystal, and are measured from the mean of the Cl atoms. The largest shift in any direction is 1.45 Å, of Cl.", "The path has a hump, 33% of the way from the crystal to the reference. It may be far smaller or absent on a better path, and another route could be easier. Without the hump, the barrier would be the reference's own height.", "The path has a gap at every point that was calculated."]}, "run_times": {"this_property": ["r²SCAN+rVV10 relaxation, 2 runs (10 atoms): 73 s (3×3×3 k-mesh, 4 steps) and 11 min (32 k-points, 17 steps) on 4 vCPUs (Intel Xeon).", "r²SCAN+rVV10 relaxation (10 atoms, 5×5×5 k-mesh, 2 steps): 19 s on 16 vCPUs (Intel Xeon).", "r²SCAN+rVV10 single point with band energies (10 atoms, 3×3×3 k-mesh, bands at 56 k-points): 16 s on 16 vCPUs (AMD EPYC).", "r²SCAN+rVV10 single point with band energies (10 atoms, 3×3×3 k-mesh, bands at 26 k-points): 32 s on 4 vCPUs (Intel Xeon).", "r²SCAN+rVV10 single point with Berry-phase polarisation, 7 runs (10 atoms, 4×4×4 k-mesh): 37 to 58 s each on 4 vCPUs, summing to 5.2 min.", "Together these used 80 vCPU-minutes."]}}